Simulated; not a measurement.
{"material": "amorphous Al₆₂La₃₁Sc₇ oxide", "nominal_atomic_percent": {"Al": 24.8, "La": 12.4, "O": 60.0, "Sc": 2.8}, "how_its_cells_were_made": "The learned potential PET-MAD-S 1.6 cooled 6 melts of about 100 atoms (starting temperature 3400 to 4300 K) at 75 to 95 K/ps, with its pressure corrected to DFT's, to 45% of their starting temperature, and then to 300 K in a few ps. VASP, in r²SCAN+rVV10 without spin, then relaxed each glass's atoms and volume at 0 K. Springs kept the hot anions from pairing. So fast a quench leaves more disorder than a real glass has, and the composition may really crystallise or unmix.", "cell": "Number 5 of 6. One cell's values scatter about the glass's.", "atoms_in_the_cell": {"Al": 25, "La": 12, "O": 60, "Sc": 3}, "structure": {"method": "A learned potential's quench, last relaxed in r²SCAN+rVV10 by our DFT code.", "cubic_cell_side_angstrom": 10.917, "positions_angstrom": {"Al": [[4.06, 4.9, 7.84], [4.12, 6.73, 0.12], [3.38, 6.26, 2.6], [10.49, 6.17, 3.76], [4.17, 8.03, 8.05], [4.39, 0.3, 3.14], [5.83, 2.79, 9.92], [0.13, 3.24, 2.98], [10.25, 9.49, 2.68], [0.44, 8.88, 6.95], [6.19, 4.95, 1.08], [8.05, 3.07, 8.15], [6.82, 2.07, 2.84], [6.48, 6.12, 8.91], [7.35, 6.58, 4.2], [9.17, 2.37, 5.33], [8.48, 4.44, 2.27], [4.24, 10.32, 5.96], [10.67, 1.22, 7.56], [8.54, 8.87, 8.54], [5.31, 7.95, 2.64], [2.7, 7.94, 5.01], [4.36, 5.7, 5.0], [1.07, 7.84, 1.83], [7.06, 10.05, 1.94]], "La": [[0.76, 9.46, 9.94], [8.4, 0.51, 10.48], [6.06, 3.09, 5.64], [4.5, 10.08, 10.85], [1.55, 4.46, 5.81], [9.13, 6.04, 7.08], [2.9, 1.98, 8.71], [3.4, 3.3, 1.82], [8.39, 7.62, 0.58], [10.46, 3.45, 10.44], [8.2, 9.88, 5.56], [1.07, 0.52, 4.88]], "O": [[5.99, 10.44, 5.89], [9.69, 3.26, 1.86], [10.62, 0.84, 0.01], [1.36, 2.01, 2.74], [7.78, 10.37, 8.17], [0.78, 7.33, 0.19], [5.3, 3.53, 0.51], [9.64, 2.16, 8.63], [9.62, 8.59, 7.17], [3.52, 0.7, 1.67], [5.19, 1.84, 3.54], [3.43, 4.82, 3.68], [2.86, 6.37, 5.8], [7.84, 1.92, 4.28], [5.31, 1.11, 9.73], [7.07, 0.87, 1.62], [2.05, 7.34, 3.18], [6.76, 9.33, 0.36], [8.77, 9.75, 1.86], [0.84, 9.65, 1.73], [5.22, 6.05, 2.09], [3.99, 0.74, 7.08], [1.17, 2.17, 7.03], [1.06, 7.82, 8.18], [6.13, 5.48, 4.89], [3.34, 7.47, 9.59], [9.39, 9.19, 10.02], [7.6, 2.76, 9.94], [1.27, 8.95, 5.42], [4.12, 4.26, 6.19], [8.64, 3.61, 6.44], [10.83, 6.07, 5.47], [10.69, 2.83, 4.63], [1.77, 2.76, 0.04], [4.76, 3.62, 8.78], [7.73, 7.36, 8.9], [3.68, 8.72, 6.46], [7.06, 7.77, 2.86], [5.74, 6.1, 10.51], [0.58, 4.92, 3.04], [10.15, 10.35, 4.13], [7.99, 7.51, 5.5], [10.38, 7.65, 2.7], [7.39, 4.78, 8.27], [2.42, 0.12, 10.17], [4.32, 7.41, 4.04], [5.51, 9.85, 2.79], [7.98, 5.33, 0.84], [8.77, 5.59, 3.57], [2.36, 4.83, 8.25], [4.08, 8.08, 1.3], [3.37, 10.66, 4.45], [2.97, 5.63, 0.93], [6.89, 3.78, 2.51], [9.66, 0.92, 6.18], [0.52, 10.53, 7.72], [6.8, 2.01, 7.47], [5.06, 9.38, 8.67], [5.04, 6.42, 7.86], [10.57, 5.29, 9.08]], "Sc": [[1.4, 6.28, 9.36], [1.5, 0.9, 0.95], [5.92, 0.22, 7.91]]}}, "density": {"method": "The volume that VASP's r²SCAN+rVV10 gave after the learned potential's quench.", "known_error": "It was 4% from the measured density (root mean square) in 45 oxide glasses and dense films.", "g_per_cm3": 4.39}, "thermal_conductivity": {"method": "Calculated by the harmonic theory of Allen and Feldman, in r²SCAN+rVV10 without spin, by our plane-wave PAW DFT code. That relaxed the cell's atoms again at its volume, to 0.003 eV/Å, and found its force constants by perturbation theory, at 500 eV and Γ. They were interpolated to 4×4×4 wavevectors, with the long-ranged forces of the Born charges. A mode's diffusivity sums its couplings to the others by the heat flux, and we gave that sum's delta function a Gaussian's standard deviation of 1.2 meV, which is four spacings of the lower half of the modes. The modes have Bose–Einstein statistics, and the structure is frozen at every temperature. Anharmonicity, the long free paths of sound waves, any electrons' heat and a film's interfaces are left out.", "known_error": "It usually reads low, and it failed its check on films. For about 55 bulk oxide glasses at room temperature, it gave a median 0.8 of the measured value, and 0.65 to 1.1 for eight in ten. About a quarter of those were measured as diffusivities, which we multiplied by our own heat capacities. For 19 oxide and nitride films the median was 0.8 too, but that range was 0.5 to 1.6, and it predicted the changes between one laboratory's films no better than assuming none. In–Zn and In–Ga–Zn oxides read 0.45 to 0.75, and no oxide of Hf or Zr could be checked. Other temperatures are nearly unchecked, and the cold values can be much lower still, as Si₃N₄'s was at 100 K.", "cautions": ["Some of these results are doubtful; see the notes after them."], "at_300_k_w_per_m_k": 0.927, "along_x_y_and_z_at_300_k_w_per_m_k": [0.957, 0.917, 0.905], "by_temperature_w_per_m_k": {"100 K": 0.414, "150 K": 0.608, "200 K": 0.751, "250 K": 0.853, "300 K": 0.927, "400 K": 1.02, "500 K": 1.07, "600 K": 1.1}, "notes_on_the_results": {"cautions": ["In this cell, some interpolated modes away from Γ are imaginary, and are left out."]}}, "dielectric_response": {"method": "Perturbation theory in r²SCAN+rVV10 by our DFT code, on a shifted 2×2×2 mesh, with the ions' part from the harmonic modes at Γ. One soft mode can dominate that part in a cell.", "known_error": "These weren't themselves checked against measurements. In 356 oxide cells both constants were a median 2% above those of a method in VASP, whose static constant erred by about 25% against measured oxides. That one was 1.6 to 1.8 times too high for five of nine films with much La or Zr, and only 0.4 to 0.6 of the four highest measured constants, those of Nb₂O₅, SrTa₂O₆, LaLuO₃ and a bismuth borate.", "electronic_dielectric_constant": 3.38, "static_dielectric_constant": 15.7, "mean_born_charges_e": {"Al": 2.72, "La": 4.0, "O": -2.11, "Sc": 3.54}}, "run_times": ["r²SCAN+rVV10 relaxation, perturbation theory with a field and Allen–Feldman sums in our DFT code (100 atoms): 408 s on 16 vCPUs (AMD EPYC)."]}